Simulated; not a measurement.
{"formula": "Rb2Co2NpS4", "space_group": "C2/m", "property": "Mössbauer parameters", "of": {"nucleus": "237Np"}, "method": {"name": "r²SCAN", "program": "dft", "known_error": "In our tests its isomer shifts missed 6 measured ones by 6 mm/s on average, of a range of 92."}, "notes": ["The parameters are for atoms at rest. They are calculated with harder PAW data than usual. Velocities are for the γ ray of 59.54 keV. The coupling is eQVzz, for the ground level's tabulated quadrupole moment Q of +3886 mb (Stone, IAEA, INDC(NDS)-0833, 2021).", "The isomer shift is against NpAl₂, from the density at the nucleus by a straight line that is fitted to the measured shifts of 6 sites. So few sites, of which only one is in a metal, make the known error itself unsure. The one of Np(VI) was missed by 16 mm/s when it was left out of the fit. We haven't compared this nucleus's calculated couplings with measured ones.", "Spin–orbit coupling is left out, which can move the gradients at and beside Np. In our tests it moved some heavy elements' by next to nothing, and Bi's in Bi₂Se₃ by over half.", "The gradients are those of the magnetic state, whose order, uneven filling of the orbitals or slight distortion can give a site a gradient or an asymmetry that the structure's symmetry forbids.", "The remaining notes are on the crystal's structure and ground state.", "A partly filled 5f shell has several states in r²SCAN, and a calculation can end in one that is up to 0.1 eV per atom above the lowest, with another gap and another ranking of the magnetic orders. In our tests, r²SCAN's volumes for metals with moments on uranium, plutonium or americium ran from 6% too small to 15% too large.", "The ground state's moments on neptunium are the spins alone, without the orbital moments that spin–orbit coupling brings. The real moments on neptunium, and their order, may be quite different, and in many such metals they vanish.", "DFT can miss strong correlation in the 5f bands of neptunium, so the real states at the Fermi level may be quite different.", "r²SCAN can give a metal moments that are too large, or that the real one lacks, and can choose the wrong order.", "r²SCAN puts the magnetic metals Cr, Fe and Co too low in energy beside many of their compounds, so this crystal's energy above the hull may be too high."], "caution": "The crystal's structure or ground state is in some doubt; see the notes after the results.", "structure": {"cell": {"a": 14.636, "b": 3.962, "c": 7.845, "beta": 109.15}, "sites": [["Rb", "4i", 0.1317, 0, 0.5518], ["Co", "4i", 0.3144, 0, 0.0034], ["Np", "2a", 0, 0, 0], ["S", "4i", 0.2022, 0, 0.1617], ["S", "4i", 0.4715, 0, 0.2229]], "relaxed_in": "r²SCAN", "starting_structure": "a calculated one from the Alexandria database"}, "values": {"sites": {"Np": {"isomer_shift_mm_per_s": 15, "quadrupole_coupling_mm_per_s": null}}}, "ground_state": {"method": "r²SCAN", "program": "dft", "energy_above_hull_meV_per_atom": 30, "magnetic_order": "ferrimagnetic", "kind_of_order_is_decided_in_this_method": false}, "notes_on_the_results": {"notes": ["At Np the calculation gives a quadrupole coupling eQVzz of +28.79 mm/s, from Vzz = +14.7 at 68° to its shortest bond (to S) and η = 0.74, with Vzz in 10²¹ V/m².", "No quadrupole coupling is given as a value, since the f shell may be partly filled, and this calculation can't be relied on for which of its orbitals are filled.", "No hyperfine field is given, since at Np it usually comes mostly from the 5f electrons' orbital moment, which needs spin–orbit coupling.", "The remaining notes are on the crystal's structure and ground state.", "The magnetic order is undecided, since the lowest states are too close to rank with confidence."]}, "run_times": {"this_property": ["r²SCAN single point with electric field gradients, with its SCF unconverged (9 atoms, 2,112 k-points, spin-polarised, 800 eV cutoff): 35 min on 16 vCPUs (Intel Xeon).", "r²SCAN single point with electric field gradients, 2 runs (9 atoms, spin-polarised, 800 eV cutoff): 8.7 min (864 k-points) and 28 min (2,112 k-points) on 32 vCPUs (Intel Xeon).", "Together these used 29 vCPU-hours."]}}